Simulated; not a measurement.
{"film": "amorphous In–Ga–Zn oxide (In:Ga:Zn = 2:1:1)", "defect": "an oxygen vacancy", "method": "Plane-wave PAW DFT in VASP 6.6.1, with the potentials In_d, Ga_d_GW, Zn, O and H, at 450 eV, in a periodic amorphous cell of about 72 metal atoms, made self-consistent at the one k-point (¼, ¼, ¼). Each run begins with a rough one in PBEsol, which in a charged cell gives a BRMIX warning, as it starts from neutral atoms. Every run is a single point at a structure that r²SCAN relaxed in our DFT code, in a cell that a learned potential had quenched. A defect's structure is a minimum from a search about one site. It needn't be the lowest there, nor its charge the stable one. The cell has one defect for about 100 O, and a uniform background cancels any charge. Its O are matched to the perfect film's by the least movement, which also names any vacant site, and a distance from the defect is from the nearest of that site and its H. r²SCAN and LAK are meta-GGAs, and HSE06 is a screened hybrid. A shift is a core electron's binding energy, as XPS sees it, less its element's mean in the perfect cell. An initial-state shift has no hole, and is that of the depth of r²SCAN's 1s level, for the metals too. A shift with the hole comes from the cost in total energy of taking an electron from one atom's O 1s, In 3d, Ga 2p or Zn 2p shell and out of the cell, while the valence electrons relax, without spin, and the atoms and the other core electrons are held. That cost less the 1s level's depth is set against its mean over eight O, or two atoms of that metal, drawn at random from the perfect cell, and the difference is added to the initial-state shift. A defect's cell is aligned with the perfect one on the levels of the half of the atoms that lie furthest from the defect. The atoms described are any hydroxyl's O, the nearest metal to any H on metal and, where electrons are trapped, the nearby metal or pair of metals whose spheres gain most s electrons in r²SCAN. Beside an H, those must also match the metals that hold the electrons in our DFT code. If that leaves no O or no metal, the most changed one is added, which is that within 4 Å whose 1s level the defect moves most, up or down. In, Ga and Zn count as bonded to O within 2.65, 2.35 and 2.5 Å, and to H within 2.45, 2.2 and 2.25, and H to O within 1.3.", "film's_making": "The film is modelled by 8 cubic, periodic and stoichiometric cells of 171 atoms, with no surface and no hydrogen of their own. A learned potential cooled each from a melt, at 10 K/ps from 1,900 to 700 K, at no pressure. r²SCAN relaxed the cells to zero pressure, though a cube keeps a shear stress of about 1 GPa, and aged them: it put a vacancy (neutral, and +2) or a proton at each O, or a hydride beside each metal atom, relaxed, undid that and relaxed again, and kept any form that was over 0.04 eV lower with no O–O or metal–metal bond. A wider search can still find lower ones. A sputtered or ALD film isn't made so, and its structure may differ.", "known_errors": "An initial-state shift can have the wrong sign beside a defect: in our first 450 or so defects, r²SCAN's hole added 0.4 to 1.0 eV at a hydroxyl, and took 0.3 to 1.0 eV from a metal with trapped electrons, 0.2 ± 0.1 from a hydride's metal and 0.1 ± 0.2 from an O beside a vacancy. Beside a charged defect that was alone, with no free carriers, the shifts would be roughly 0.2 eV higher for each positive charge and lower for each negative one, which can be 100% of them, and that isn't added. The few drawn atoms leave the zero of the shifts with a hole unsure by about 0.04 eV, or 8% of a shift of 0.5 eV. In five defects' cells, a cutoff of 600 eV or four k-points moved r²SCAN's shifts by at most 0.01 eV, or 2% of their mean size. Between gases, such shifts were within about 5% of those of PySCF with all electrons, though each metal had only two or three gases. No larger cell was tried, and no second code has repeated a film.", "lab_check": "Against hydroxyls' measured O 1s shifts in eight crystalline hydroxides and oxyhydroxides, r²SCAN's were 14% (0.16 eV) off on average, mostly too small, which passes our bar of 25%. LAK's and HSE06's were 12% off. In amorphous InGaZnO₄, ZnGa₂O₄ and ZnAl₂O₄, seven separations of O 1s from a metal's line, less the same in that metal's own oxide, were 92% (0.23 eV) off in r²SCAN, which misses that bar, though the sources themselves scatter by 0.1 to 0.3 eV. The shifts of metal–metal bonds in GaSe and InSe had the right sign and were 33% too small, but are too few for a test. No shift at a vacancy or a hydride was checked.", "series": "XPS shifts: oxygen vacancies in amorphous In–Ga–Zn oxide (In:Ga:Zn = 2:1:1)", "cell": {"name": "cell 1, site 74", "atoms_with_no_defect": "In36 Ga18 Zn18 O99", "side_Å": 13.07, "film's_density_g/cm³": 6.1}, "charge": "+2", "metals_about_the_vacant_site_in_the_perfect_film": "In2Zn2", "atoms_within_4_Å_of_the_defect_or_described_below,_by_their_numbers_in_this_cell,_xyz_in_Å": "the vacant site: 0.00 0.00 0.00; Zn 69: -0.50 -1.72 0.20; Zn 58: -0.34 0.67 1.98; O 116: 1.14 -1.63 -0.80; In 14: 1.22 0.13 -1.93; O 142: 1.52 1.05 1.43; O 89: -1.57 -0.90 1.55; O 83: -1.70 -1.23 -1.42; O 109: -0.26 1.64 -2.01; In 4: -2.14 0.87 -1.40; O 77: -2.51 1.49 0.54; O 74: 2.40 1.73 -1.14; Ga 38: 1.99 2.57 0.48; O 148: 0.12 -0.59 3.48; Ga 53: 3.11 0.13 1.69; O 117: 2.78 -1.63 1.85; O 123: -1.04 2.33 2.75; O 158: 0.58 -0.96 -3.63; O 166: -0.38 -3.76 0.58; O 168: 0.77 3.89 0.30", "about_this_form": ["The film doesn't go back once this defect is undone, so its changes include a lasting rearrangement."], "atoms": [{"line": "O 1s of atom 148", "is": "the most changed O within 4 Å", "neighbours_(and_how_many_O_each_metal_has)": "Ga at 1.82 Å (4 O), Zn at 1.88 Å (4 O), Zn at 2.01 Å (4 O), Ga at 2.22 Å (5 O)", "from_the_defect_Å": 3.53, "in_the_perfect_film": "Ga at 1.88 Å (4 O), Zn at 1.94 Å (4 O), Zn at 2.03 Å (4 O), Ga at 2.23 Å (5 O)", "moved_from_there_Å": 0.41, "initial-state_shift_in_r²SCAN_eV": 0.07, "of_which_the_change_from_the_perfect_film_eV": -0.39, "shift_with_the_hole_eV": {"r²SCAN": 0.37, "LAK": 0.35, "HSE06": 0.34}}, {"line": "Zn 2p of atom 58", "is": "the most changed metal within 4 Å", "neighbours": "O at 1.96, 1.97, 2.01 and 2.05 Å; nearest metal Ga at 2.91 Å", "from_the_defect_Å": 2.12, "in_the_perfect_film": "O at 1.93, 1.95, 1.97 and 2.03 Å; nearest metal Zn at 2.99 Å", "moved_from_there_Å": 0.46, "initial-state_shift_in_r²SCAN_eV": 0.17, "of_which_the_change_from_the_perfect_film_eV": 0.27, "shift_with_the_hole_eV": {"r²SCAN": 0.21, "LAK": 0.27, "HSE06": 0.23}}], "other_atoms_within_4_Å": {"columns": "the atom (and its neighbours), its distance from the defect in Å, its initial-state shift in r²SCAN, and the change in that from the perfect film, in eV", "rows": ["Zn 69 (4 O) 1.80 0.40 -0.07", "O 116 (In2Zn, was In2Ga) 2.14 -0.20 0.07", "In 14 (5 O, was 6 O) 2.29 0.07 0.16", "O 142 (Ga2Zn) 2.34 0.28 0.21", "O 89 (GaZn2, was InGaZn) 2.39 0.06 0.00", "O 83 (In2GaZn) 2.53 0.33 0.07", "O 109 (In2Ga) 2.61 0.18 0.18", "In 4 (5 O) 2.70 0.02 -0.12", "O 77 (In3) 2.97 -0.01 0.16", "O 74 (In2Ga) 3.17 -0.09 0.16", "Ga 38 (4 O) 3.29 -0.29 0.02", "Ga 53 (4 O) 3.54 0.01 -0.10", "O 117 (InGaZn) 3.72 -0.27 -0.20", "O 123 (InGaZn) 3.75 0.07 0.20", "O 158 (In2Zn) 3.80 -0.40 0.07", "O 166 (In3Zn) 3.82 0.70 -0.33", "O 168 (InGaZn) 3.98 -0.25 -0.06"]}, "initial-state_shifts_in_r²SCAN_of_the_cell's_98_O": {"mean_change_from_the_perfect_film_of_the_13_within_4_Å_eV": 0.01, "greatest_eV": {"here": 0.94, "at_the_same_sites_in_the_perfect_film": 1.03}, "number_over_+0.8_eV": {"here": 2, "at_the_same_sites_in_the_perfect_film": 1}}, "rough_addition_to_the_shifts_beside_the_defect_if_it_were_alone,_with_no_background_or_free_carriers,_as_a_point_charge_in_the_film's_calculated_static_permittivity_eV": 0.37, "mean_seconds_for_one_hole_on_16_vCPUs,_with_the_last_two_starting_from_r²SCAN's_orbitals": {"the start in PBEsol": 276, "r²SCAN": 442, "LAK": 520, "HSE06": 2814}, "run_times": ["r²SCAN ground state, with core levels and field gradients, in VASP, 2 runs (170 to 171 atoms): 657 to 774 s each on 16 vCPUs (AMD EPYC).", "single points with a core hole in r²SCAN, then LAK, then HSE06, in VASP, 2 runs (170 atoms): 4,025 to 4,083 s each on 16 vCPUs (AMD EPYC, Intel Xeon).", "LAK ground state, with core levels and field gradients, in VASP (170 atoms): 1,124 s on 16 vCPUs (Intel Xeon).", "HSE06 ground state, with core levels and field gradients, in VASP (170 atoms): 3,209 s on 16 vCPUs (AMD EPYC)."]}